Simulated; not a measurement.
{"formula": "BaLa2In2S7", "space_group": "Pbam", "property": "relaxed structure and ground state", "method": {"name": "vdW-DF3-opt2", "program": "VASP 6.6.1", "in_general": "The crystal is relaxed with density functional theory in VASP, a plane-wave PAW code, using vdW-DF3-opt2, a nonlocal van der Waals functional, with spin. DFT starts from a learned potential's guess (PET-MAD or PET-OMat) where that lies near the starting structure, and from the starting structure too where the guess goes far. A few collinear magnetic orders are tried wherever a moment survives, and the relaxation keeps the starting symmetry unless such an order lowers it. All this is at 0 K, for perfectly ordered crystals, without zero-point energy, spin–orbit coupling or a Hubbard U. VASP gives the energies, forces and stresses, and our own optimiser moves the atoms and the cell, with the stress corrected for the finite cutoff."}, "values": {"volume_Å3_per_atom": 24.19, "density_g_per_cm3": 4.97, "formation_energy_eV_per_atom": -1.659, "band_gap_eV": 1.15, "least_direct_gap_eV": 1.15, "magnetic_order": "none"}, "structure": {"cell": {"a": 11.558, "b": 12.355, "c": 4.065}, "sites": [["Ba", "2a", 0, 0, 0], ["La", "4g", 0.1205, 0.3556, 0], ["In", "4h", 0.2092, 0.6228, 0.5], ["S", "2d", 0, 0.5, 0.5], ["S", "4g", 0.1389, 0.7195, 0], ["S", "4h", 0.0821, 0.1945, 0.5], ["S", "4h", 0.2116, 0.9358, 0.5]], "relaxed_in": "vdW-DF3-opt2", "starting_structure": "a calculated one from the Open Quantum Materials Database", "before_relaxation": {"space_group": "Pbam", "cell": {"a": 11.69, "b": 12.489, "c": 4.09}, "sites": [["Ba", "2a", 0, 0, 0], ["La", "4g", 0.1188, 0.3562, 0], ["In", "4h", 0.2098, 0.622, 0.5], ["S", "2d", 0, 0.5, 0.5], ["S", "4g", 0.1402, 0.7166, 0], ["S", "4h", 0.0841, 0.1959, 0.5], ["S", "4h", 0.2139, 0.9366, 0.5]]}}, "notes_on_the_results": {"notes": ["Relaxed BaLa₂In₂S₇: space group Pbam, 24 atoms in the primitive cell, 24.19 Å³ per atom, 4.97 g/cm³", "Neighbours: Ba has 10 S (4 at 3.28, 4 at 3.29 and 2 at 3.82 Å). La has 8 S at 2.88 to 3.25 Å. In has 5 S at 2.48 to 2.85 Å. S1 has 2 In at 2.85 Å and 4 La at 3.04 Å. S2 has 2 In at 2.49 Å (109° apart), 2 La at 3.14 and 3.25 Å and 1 Ba at 3.82 Å. S3 and S4 have 1 In at 2.48 to 2.57 Å, 2 La at 2.88 to 2.98 Å and 2 Ba at 3.28 to 3.29 Å.", "Formation energy: −1.659 eV per atom, from bcc Ba (space group Im-3m), double hcp La (space group P6_3/mmc), tetragonal In (space group I4/mmm) and orthorhombic S₈ (space group Fddd).", "Magnetism: no moments survive from a start with parallel spins.", "Band gap (vdW-DF3-opt2): 1.15 eV, direct, at Γ."]}, "run_times": {"this_calculation": ["The learned potential PET-MAD, first guess at the structure, which DFT may not use (24 atoms): 12 s on 4 vCPUs (AMD EPYC).", "VASP, vdW-DF3-opt2 single point, 2 runs (24 atoms): 6.2 min (40 k-points) and 13 min (12 k-points, spin-polarised, light settings) on 32 vCPUs (AMD EPYC).", "The learned potential PET-OMat, finite-difference Hessian to precondition DFT's relaxation (24 atoms): 9 s on 4 vCPUs (Intel Xeon).", "VASP, vdW-DF3-opt2 relaxation (24 atoms, 12 k-points, 4 steps): 7.6 min on 32 vCPUs (AMD EPYC).", "VASP, vdW-DF3-opt2 single point with band energies (24 atoms, 20 k-points, bands at 58 k-points): 16 min on 32 vCPUs (AMD EPYC).", "Together these used 23 vCPU-hours."]}}